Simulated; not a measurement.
{"formula": "MoGaGe", "space_group": "P3_212", "property": "plasma frequency and Fermi velocity", "method": {"name": "r²SCAN", "program": "The DFT code and BoltzTraP2 26.3.1", "known_error": "In our tests on 28 metals, its plasma frequencies missed the measured ones by 13% in the median and were mostly too high, most of all in the magnets Fe and FeSn, at 1.7 and 2.6 times the measured."}, "notes": ["BoltzTraP2 interpolated the bands from 185 irreducible k-points. The sums over the Fermi surface are at 300 K, without spin–orbit coupling. The plasma frequency is Drude's, unscreened. All electrons are taken to have one mean free path λ, which isn't calculated. Correlations that make electrons heavier are left out."], "values": {"plasma_frequency_eV": 2.83, "rms_fermi_velocity_1e5_m_per_s": 2.67, "resistivity_times_mean_free_path_1e-16_ohm_m2": 18.0, "lowest_plasma_frequency_eV": 2.45, "highest_plasma_frequency_eV": 3.47, "resistivity_times_mean_free_path_along_best_axis_1e-16_ohm_m2": 12.4, "resistivity_times_mean_free_path_along_worst_axis_1e-16_ohm_m2": 23.2}, "structure": {"cell": {"a": 4.842, "c": 6.659}, "sites": [["Mo", "3a", 0.1621, 0.8379, "2/3"], ["Ga", "3a", 0.4973, 0.5027, "2/3"], ["Ge", "3a", 0.8277, 0.1723, "2/3"]], "relaxed_in": "r²SCAN", "starting_structure": "a calculated one, made by putting other elements into a structure from the Materials Project or the Crystallography Open Database and relaxing it with the learned potential PET-OMat"}, "ground_state": {"method": "r²SCAN", "program": "dft", "energy_above_hull_meV_per_atom": 20, "magnetic_order": "none"}, "notes_on_the_results": {"notes": ["The plasma frequency is 2.45 eV in the ab plane and 3.47 along c, with a root mean square of 2.83. On their own k-mesh, these sums have 0.65 states per eV and atom at the Fermi level.", "The resistivity times λ is 23.2 × 10⁻¹⁶ Ω m² in the ab plane and 12.4 along c, with a harmonic mean of 18.0."]}, "run_times": {"this_property": ["r²SCAN single point with band energies (9 atoms, 384 k-points, bands at 80 k-points): 21 s on 4 vCPUs (AMD EPYC).", "r²SCAN single point with band energies, 2 runs (9 atoms, 384 k-points): 10 s (bands at 185 k-points) and 19 s (bands at 320 k-points) on 16 vCPUs (AMD EPYC).", "BoltzTraP2, band interpolation and Boltzmann transport, 2 runs (9 atoms, 3 bands): 3 s (185 irreducible k-points) and 4 s (80 irreducible k-points) on 4 vCPUs (AMD EPYC).", "Together these used 9.6 vCPU-minutes."]}}